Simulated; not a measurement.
{"formula": "AgCd3Br8", "space_group": "C2/m", "property": "one free layer's structure and bands, and the energy to peel it off the crystal", "method": {"name": "r²SCAN+rVV10, with HSE06 for the gap that is marked so", "program": "dft", "known_error": "Layers with moments or a Hubbard U are all but untested against measurement, and in our tests of r²SCAN+rVV10 on others its exfoliation energies lay within the wide scatter of measurements for three crystals and 35% under the one measurement for a fourth, the gaps of 11 monolayers were on average a fifth narrower than tunnelling spectra give on a substrate (which itself narrows them), and the ionisation energies of three dichalcogenides were within 0.15 eV of the usual values on a substrate, so that with the narrow gaps their affinities came out 0.4 to 0.6 eV too large, while wide-gap BN's ionisation energy was 1.5 eV too small. Those tests were all without HSE06."}, "notes": ["The gap is called direct or indirect in the zone of the layer's magnetic cell.", "X lies along the layer's a, and Y along its b.", "The layer's values leave out spin–orbit coupling.", "The free layer keeps the order of spins that it has within the crystal, and no other was tried.", "Without a Hubbard U, r²SCAN can turn an insulating oxide or halide with moments into a metal, so the real layer may have a much wider gap.", "The shortest contact between the crystal's layers is Br–Br.", "The layer was relaxed with about 14 Å of vacuum between its images, keeping its symmetry, and wasn't tested for distortions or unstable vibrations. Its cell is converged to about 0.3% by its stress, with any steps made between relaxations in fixed cells.", "The space group and the ground state are the bulk crystal's, as are the sizes of the errors in the later notes, though their warnings about the method hold for the layer too.", "The remaining notes are on the crystal's structure and ground state.", "Without a U, r²SCAN+rVV10 can turn an insulating oxide or halide with moments into a metal.", "r²SCAN+rVV10 can give a metal moments that are too large, or that the real one lacks, and can choose the wrong order."], "caution": "Some of these results are doubtful; see the notes after them.", "values": {"exfoliation_energy_meV_per_Å2": 13.2, "exfoliation_energy_meV_per_atom": 60, "layer_band_gap_eV": 0.12, "layer_gap_is_direct": null, "layer_least_direct_gap_eV": 0.13, "layer_least_direct_gap_at": "Y", "layer_band_gap_hse06_eV": 0.78, "layer_ionisation_energy_eV": 6.97, "layer_electron_affinity_eV": 6.84, "layer_magnetic_order": "antiferromagnetic", "layer_thickness_between_outermost_nuclei_Å": 3.16, "layer_strain_when_freed_percent": {"least": -0.3, "greatest": -0.1}, "layer_spacing_in_the_crystal_Å": 6.22, "shortest_contact_between_layers_Å": 3.81}, "structure": {"free_layer": {"layer_group_in_its_standard_setting": "c2/m11", "cell": {"a": 8.024, "b": 13.544, "gamma": 90.0}, "columns": ["element", "x", "y", "height_Å", "moment_within_its_sphere_μB"], "atoms": [["Ag", 0.0, 0.0, 0.0, 0.29], ["Ag", 0.5, 0.5, 0.0, -0.29], ["Cd", 0.0, 0.5, 0.0, 0.0], ["Cd", 0.25, 0.25, 0.0, 0.0], ["Cd", 0.25, 0.75, 0.0, 0.0], ["Cd", 0.5, 0.0, 0.0, 0.0], ["Cd", 0.75, 0.25, 0.0, 0.0], ["Cd", 0.75, 0.75, 0.0, 0.0], ["Br", 0.0, 0.3318, -1.582, 0.0], ["Br", 0.5, 0.8318, -1.582, 0.0], ["Br", 0.2446, 0.5865, -1.581, -0.05], ["Br", 0.2554, 0.0865, -1.581, 0.05], ["Br", 0.7446, 0.0865, -1.581, 0.05], ["Br", 0.7554, 0.5865, -1.581, -0.05], ["Br", 0.0, 0.8452, -1.532, 0.13], ["Br", 0.5, 0.3452, -1.532, -0.13], ["Br", 0.0, 0.1548, 1.532, 0.13], ["Br", 0.5, 0.6548, 1.532, -0.13], ["Br", 0.2446, 0.4135, 1.581, -0.05], ["Br", 0.2554, 0.9135, 1.581, 0.05], ["Br", 0.7446, 0.9135, 1.581, 0.05], ["Br", 0.7554, 0.4135, 1.581, -0.05], ["Br", 0.0, 0.6682, 1.582, 0.0], ["Br", 0.5, 0.1682, 1.582, 0.0]], "relaxed_in": "r²SCAN+rVV10"}, "bulk_crystal": {"cell": {"a": 13.58, "b": 8.035, "c": 7.833, "beta": 127.47}, "sites": [["Ag", "2a", 0, 0, 0], ["Cd", "2b", 0, 0.5, 0], ["Cd", "4e", 0.25, 0.25, 0], ["Br", "4i", 0.2412, 0, 0.2464], ["Br", "4i", 0.2431, 0, 0.7482], ["Br", "8j", -0.0028, 0.2556, 0.7467]], "relaxed_in": "r²SCAN+rVV10", "starting_structure": "a calculated one from the Alexandria database"}}, "ground_state": {"method": "r²SCAN+rVV10", "program": "dft", "energy_above_hull_meV_per_atom": 18, "magnetic_order": "antiferromagnetic", "kind_of_order_is_decided_in_this_method": false}, "notes_on_the_results": {"notes": ["The layer's gap comes out indirect, with its valence top at Γ and its conduction bottom at Y, but by under 0.1 eV, too little for the method to settle.", "In HSE06, by the DFT code, at the same positions and without spin–orbit coupling, the layer's gap is 0.78 eV. The crystal's gap in HSE06 is 0.58 eV.", "The cell given is the layer's magnetic one, with 2 times the area of its chemical cell.", "The remaining notes are on the crystal's structure and ground state.", "The magnetic order is undecided, since the lowest states are too close to rank with confidence.", "The ground state's Fermi level lies about 0.3 eV below a gap of about 2.6 eV, with 2 holes between them for every 24 atoms."]}, "run_times": {"this_property": ["r²SCAN+rVV10 single point, 11 runs (24 atoms, spin-polarised): from 24 s (12 k-points, cell with vacuum) to 2.4 min (308 k-points) on 16 vCPUs, summing to 12 min.", "r²SCAN+rVV10 relaxation in a fixed cell, 4 runs (24 atoms, 28 k-points, spin-polarised, cell with vacuum): from 48 s (5 steps) to 69 s (4 steps) on 16 vCPUs, summing to 3.8 min.", "r²SCAN+rVV10 single point with band energies, 3 runs (24 atoms, 12 k-points, spin-polarised, cell with vacuum): from 41 s (bands at 15 k-points) to 4.3 min (bands at 55 k-points) on 16 vCPUs, summing to 6.3 min.", "HSE06 single point with band energies, 4 runs (24 atoms, spin-polarised): from 80 s (18 k-points, bands at 5 k-points) to 2.3 min (4 k-points, bands at 4 k-points, cell with vacuum) on 32 vCPUs, summing to 7.0 min.", "PBEsol+U single point, 2 runs (24 atoms, spin-polarised): 18 s (4 k-points) and 23 s (2 k-points, cell with vacuum) on 4 vCPUs (Intel Xeon).", "HSE06 single point, 2 runs (24 atoms, spin-polarised): 46 s (18 k-points) and 1.8 min (4 k-points, cell with vacuum) on 32 vCPUs (Intel Xeon).", "Together these used 11 vCPU-hours."]}}